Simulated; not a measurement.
{"formula": "Ag5Ge", "space_group": "Cmmm", "property": "electric field gradients and quadrupole couplings", "method": {"name": "r²SCAN", "program": "dft", "known_error": "In our tests on 74 crystals, 83 quadrupole couplings of various elements lay typically 10% from the measured ones, and within 25% four times in five, though small ones can be far off."}, "notes": ["The gradients are for atoms at rest. Vzz is the tensor's principal value of largest size. A coupling is the size of eQVzz/h, for the isotope's tabulated quadrupole moment Q (Stone, IAEA, INDC(NDS)-0833, 2021). A site's number counts its element's sites in the structure's order."], "caution": "Some of these results are doubtful; see the notes after them.", "structure": {"cell": {"a": 4.155, "b": 12.109, "c": 4.13}, "sites": [["Ag", "2a", 0, 0, 0], ["Ag", "4i", 0, 0.3329, 0], ["Ag", "4j", 0, 0.165, 0.5], ["Ge", "2c", 0.5, 0, 0.5]], "relaxed_in": "r²SCAN", "starting_structure": "a calculated one from the Alexandria database"}, "values": {"sites": {"Ag1": {"Vzz_1e21_V_per_m2": -1.82, "asymmetry": 0.03}, "Ag2": {"Vzz_1e21_V_per_m2": -1.47, "asymmetry": 0.22}, "Ag3": {"Vzz_1e21_V_per_m2": -1.92, "asymmetry": 0.35}, "Ge": {"Vzz_1e21_V_per_m2": 1.42, "asymmetry": 0.33, "Vzz_axis": "along b", "isotope": "73Ge", "quadrupole_coupling_size_MHz": 6.72, "highest_NQR_line_MHz": 1.11}}}, "ground_state": {"method": "r²SCAN", "program": "dft", "energy_above_hull_meV_per_atom": 100, "magnetic_order": "none"}, "notes_on_the_results": {"notes": ["At Ge, a coarser mesh of k-points changes the gradient by 12%.", "By Löwdin's projections, Ge's p orbital along the axis of Vzz holds 1.07 electrons, and the two across it 1.08 each on average. These counts move charge from anions to cations, so they compare only between sites with like neighbours, and to about 0.03 electron. In our tests an imbalance of under 0.2 electron followed the gradient poorly.", "At Ag1, Ag2 and Ag3, a coarser mesh of k-points may change the gradient by up to a quarter, or by 0.04 × 10²¹ V/m² where it is small."]}, "run_times": {"this_property": ["r²SCAN single point with electric field gradients, 2 runs (6 atoms): 11 s (1,920 k-points) and 17 s (3,900 k-points) on 16 vCPUs (AMD EPYC).", "r²SCAN single point (6 atoms, 768 k-points): 27 s on 4 vCPUs (AMD EPYC).", "Together these used 9.3 vCPU-minutes."]}}